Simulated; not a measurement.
{"formula": "SrCa2S3", "space_group": "Immm", "property": "Bader charges", "method": {"name": "r²SCAN, with Bader's analysis of the density", "program": "our DFT code", "known_error": "In our tests on over 100 crystals, our DFT code's and VASP's mean charges of an element differed by 0.01 e in the median, and by about 0.3 e at most, in perchlorates, where our DFT code's match a calculation with all the electrons."}, "notes": ["A Bader charge is not an oxidation state: in a salt it's usually smaller, and in an alloy it also counts how the atoms share the space.", "Our own script averages the atoms' charges, and gives any maximum of the density on a bond between two like atoms of a non-metal or metalloid to those atoms.", "The remaining notes are on the crystal's structure and ground state.", "The gap in r²SCAN is typically 20 to 30% too narrow, by our tests."], "caution": "The crystal's structure or ground state is in some doubt; see the notes after the results.", "values": {"mean_charges_e": {"Sr": 1.51, "Ca": 1.53, "S": -1.52}, "mean_basin_volumes_Å3": {"Sr": 18.1, "Ca": 13.7, "S": 34.1}}, "structure": {"cell": {"a": 4.104, "b": 5.835, "c": 12.338}, "sites": [["Sr", "2a", 0, 0, 0], ["Ca", "4i", 0, 0, 0.3333], ["S", "2d", 0.5, 0, 0.5], ["S", "4j", 0.5, 0, 0.1744]], "relaxed_in": "r²SCAN", "starting_structure": "a calculated one from the Alexandria database"}, "ground_state": {"method": "r²SCAN", "program": "our DFT code", "energy_above_hull_meV_per_atom": 18, "magnetic_order": "none"}, "notes_on_the_results": {"notes": ["The remaining notes are on the crystal's structure and ground state.", "Another structure of this formula, one from OQMD in space group P-3m1, lies 6 meV per atom below the crystal."]}, "run_times": {"this_property": ["Our DFT code, r²SCAN single point with Bader charges (6 atoms, 243 k-points): 7 s on 4 vCPUs (AMD EPYC)."]}}